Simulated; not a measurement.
{"formula": "CaAg2ZrF8", "space_group": "I-4", "property": "Raman spectrum", "method": {"name": "harmonic modes at Γ, from force constants, Born charges and Raman tensors by perturbation theory in r²SCAN, with Placzek's formula for a powder's areas at 532 nm and 300 K, off resonance", "program": "The DFT code, with our own scripts for the modes, their symmetries and their areas", "known_error": "In our tests on 40 insulators, half of 110 measured Raman lines were met within 1.4%, and nine in ten within 7%; the line of largest area was the one that is measured strongest in 8 of 10 crystals (whose spectra we took from memory), and no efficiency was set against a measured one."}, "notes": ["Strongest means of largest area. Widths aren't calculated, and a narrow line may stand taller.", "Only a few kinds of bond are examined in naming a mode's motion, so it may also stretch others.", "Polar modes are given at their transverse frequencies, with only the Raman area that is scattered within about 15 cm⁻¹ of those. Their longitudinal and oblique waves scatter at other frequencies, and are left out of the lines, the total and the shares.", "Stability away from Γ wasn't calculated.", "The remaining notes are on the crystal's structure and ground state.", "r²SCAN puts Cu's and Ag's filled d levels too high, so such a compound's gap is typically 1 to 2 eV too narrow, and can close."], "caution": "Some of these results are doubtful; see the notes after them.", "structure": {"cell": {"a": 5.786, "c": 10.051}, "sites": [["Ag", "2a", 0, 0, 0], ["Ag", "2c", 0, 0.5, 0.25], ["Ca", "2b", 0, 0, 0.5], ["Zr", "2d", 0, 0.5, 0.75], ["F", "8g", 0.1566, 0.3341, 0.9172], ["F", "8g", 0.1869, 0.2121, 0.679]], "relaxed_in": "r²SCAN", "starting_structure": "a calculated one, made by putting other elements into a structure from the Materials Project or the Crystallography Open Database and relaxing it with the learned potential PET-OMat"}, "values": {"lines_allowed_by_symmetry": 24, "strongest_line_cm-1": 534, "strongest_line_percent_of_area": 37, "strongest_line_efficiency_1e-9_per_cm_per_sr": 35, "total_efficiency_1e-9_per_cm_per_sr": 95, "lines": [{"frequency_cm-1": 21, "symmetry": "B", "area_percent_of_strongest": null, "kinetic_energy_and_motion": "Ag 90%"}, {"frequency_cm-1": 36, "symmetry": "B", "area_percent_of_strongest": null, "kinetic_energy_and_motion": "Ag 61%, F 28%"}, {"frequency_cm-1": 56, "symmetry": "E", "area_percent_of_strongest": 8, "kinetic_energy_and_motion": "F 73%, Ag 23%"}, {"frequency_cm-1": 90, "symmetry": "A", "area_percent_of_strongest": 23, "kinetic_energy_and_motion": "F 100%"}, {"frequency_cm-1": 103, "symmetry": "E", "area_percent_of_strongest": 1, "kinetic_energy_and_motion": "Ag 91%"}, {"frequency_cm-1": 119, "symmetry": "E", "area_percent_of_strongest": 30, "kinetic_energy_and_motion": "F 90%"}, {"frequency_cm-1": 124, "symmetry": "B", "area_percent_of_strongest": 9, "kinetic_energy_and_motion": "F 95%"}, {"frequency_cm-1": 174, "symmetry": "A", "area_percent_of_strongest": 11, "kinetic_energy_and_motion": "F 100%"}, {"frequency_cm-1": 197, "symmetry": "E", "area_percent_of_strongest": 2, "kinetic_energy_and_motion": "Ca 60%, Ag 20%, F 18%"}, {"frequency_cm-1": 203, "symmetry": "B", "area_percent_of_strongest": 1, "kinetic_energy_and_motion": "Ca 76%, F 23%"}, {"frequency_cm-1": 229, "symmetry": "E", "area_percent_of_strongest": 7, "kinetic_energy_and_motion": "F 32%, Zr 31%, Ca 26%"}, {"frequency_cm-1": 259, "symmetry": "B", "area_percent_of_strongest": 6, "kinetic_energy_and_motion": "F 80%"}, {"frequency_cm-1": 276, "symmetry": "B", "area_percent_of_strongest": 9, "kinetic_energy_and_motion": "F 85%"}, {"frequency_cm-1": 278, "symmetry": "E", "area_percent_of_strongest": 7, "kinetic_energy_and_motion": "F 81%, Zr 16%"}, {"frequency_cm-1": 283, "symmetry": "A", "area_percent_of_strongest": 21, "kinetic_energy_and_motion": "F 100%"}, {"frequency_cm-1": 325, "symmetry": "E", "area_percent_of_strongest": 6, "kinetic_energy_and_motion": "F 94%"}, {"frequency_cm-1": 337, "symmetry": "B", "area_percent_of_strongest": 2, "kinetic_energy_and_motion": "F 57%, Zr 42%; stretches Zr–F"}, {"frequency_cm-1": 352, "symmetry": "A", "area_percent_of_strongest": "<1", "kinetic_energy_and_motion": "F 100%; stretches Zr–F"}, {"frequency_cm-1": 363, "symmetry": "E", "area_percent_of_strongest": 3, "kinetic_energy_and_motion": "F 78%, Zr 21%; stretches Zr–F"}, {"frequency_cm-1": 378, "symmetry": "B", "area_percent_of_strongest": 10, "kinetic_energy_and_motion": "F 99%; stretches Zr–F"}, {"frequency_cm-1": 406, "symmetry": "A", "area_percent_of_strongest": 8, "kinetic_energy_and_motion": "F 100%"}, {"frequency_cm-1": 431, "symmetry": "B", "area_percent_of_strongest": 3, "kinetic_energy_and_motion": "F 97%; stretches Zr–F"}, {"frequency_cm-1": 457, "symmetry": "E", "area_percent_of_strongest": 6, "kinetic_energy_and_motion": "F 96%"}, {"frequency_cm-1": 534, "symmetry": "A", "area_percent_of_strongest": 100, "kinetic_energy_and_motion": "F 100%; stretches Zr–F"}], "optical_modes_by_where_symmetry_allows_them": {"Raman": "6A", "Raman and infrared": "9B + 9E"}, "mean_electronic_permittivity": 2.65}, "ground_state": {"method": "r²SCAN", "program": "dft", "energy_above_hull_meV_per_atom": 36, "magnetic_order": "none"}, "notes_on_the_results": {"notes": ["Its lines under 50 cm⁻¹ aren't counted among the strongest, in the shares or in the efficiencies. They lie close to the laser's own line, and their areas go nearly as the inverse square of an unsure frequency. As calculated, and in percent of the strongest line above 50 cm⁻¹, those areas are 2 at 21 and 4 at 36 cm⁻¹.", "In the vibration at 534 cm⁻¹, with the largest move of an atom taken as 0.1 Å, the first-order changes of length include +0.09 to +0.10 Å for Zr–F (2.11 to 2.14 Å long) and −0.09 to −0.07 Å for Ag–F (2.29 to 2.30 Å long).", "For the three strongest lines above 50 cm⁻¹, the sites with at least 15% of the kinetic energy are: F2 (55%) and F1 (45%) in the A line at 534 cm⁻¹; F2 (65%) and F1 (25%) in the E line at 119 cm⁻¹; F2 (78%) and F1 (22%) in the A line at 90 cm⁻¹. An element's sites are numbered in the structure's order.", "With a least direct gap of only 2.85 eV in r²SCAN, the Raman strengths are rough, and in our test a gap of 1.2 eV gave ZnO the wrong strongest line. They grow fast as a gap narrows, so any error in the gap shows in them, and a laser of 2.33 eV that is near the real gap, or above it, gives other strengths, by resonance.", "The remaining notes are on the crystal's structure and ground state.", "In a separate calculation of its elastic constants at 0 K, a strain lowered the structure's energy, so it came out mechanically unstable. These values are for it undistorted."]}, "run_times": {"this_property": ["r²SCAN DFPT Γ-point phonons, permittivity and Born charges with their ground state (12 atoms, 5×5×5 k-mesh, further k-points of its own for the field's response): 41 s on 16 vCPUs (Intel Xeon).", "r²SCAN DFPT Raman tensors and χ⁽²⁾ with their ground state (12 atoms, 4×4×4 k-mesh, further k-points of its own for the field's response): 1.8 min on 16 vCPUs (Intel Xeon).", "Together these used 40 vCPU-minutes."]}}